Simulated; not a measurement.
{"formula": "MgNi2F6", "space_group": "P-31m", "property": "phonon spectrum", "method": {"name": "harmonic phonons by finite displacements in r²SCAN+U", "program": "The DFT code for the forces and phonopy 4.13 for the interpolation, with our own scripts for the force constants and sums", "known_error": "In our tests of r²SCAN on magnetic insulators, mostly with a U, the highest optical frequency at Γ, without any longitudinal shift, was typically 1% from the measured one and at worst 35% (17 crystals), and the entropy, which lacks the spins' part, up to 22% too low (4)."}, "notes": ["The force constants are from frozen waves at 4 distinct wavevectors, on a superlattice that is at least 8 Å across.", "The LO–TO splitting is from Born charges and ε∞ found by perturbation theory with PBEsol+U, on the crystal as relaxed in PBEsol+U, with a U of 6.2 eV on Ni, so the longitudinal modes and the highest frequency are less sure than the rest.", "The optical frequencies at Γ are without the shift of the longitudinal modes.", "On a superlattice under 10 Å across the displacements may be off by 5% or more, since it has few of the long waves on which they rest.", "The sums over the modes are given whether or not the crystal survives to each temperature, and leave out anharmonicity, thermal expansion and the spins' part.", "An instability between the calculated wavevectors could be missed, as could a weak one to a uniform strain.", "The Debye temperature is that of a Debye spectrum with the same mean frequency, and can lie far from the usual one, which rests on the sound waves.", "The dispersion's lines are in the reciprocal axes of the conventional cell, and run from Γ up to the wave that doubles the primitive cell. A point with * is interpolated, which is least sure for the lowest branches, and can make a real mode imaginary. At ζ = 0 the longitudinal modes have their shift for that direction. On a superlattice under 10 Å across, a low mode with * can be off by half or more, as one was in our test of HfVGe.", "The remaining notes are on the crystal's structure and ground state.", "In our tests on five chlorides and bromides, the gap in r²SCAN with a U was up to 1.5 eV too narrow. We have tested no fluoride, whose gap may be several eV too narrow.", "r²SCAN+U can choose the wrong magnetic order, or give one to a crystal that really has none."], "caution": "The crystal's structure or ground state is in some doubt; see the notes after the results.", "structure": {"cell": {"a": 5.041, "c": 4.436}, "sites": [["Mg", "1a", 0, 0, 0], ["Ni", "2d", "1/3", "2/3", 0.5], ["F", "6k", 0.3305, 0, 0.2554]], "relaxed_in": "r²SCAN+U (U = 2.4 eV on Ni)", "starting_structure": "a calculated one from the Alexandria database"}, "values": {"has_imaginary_modes": false, "highest_frequency_cm-1": 550, "optical_frequencies_at_gamma_cm-1": [143, 199, 201, 201, 234, 234, 263, 263, 303, 314, 314, 336, 336, 340, 358, 369, 369, 416, 416, 416, 418, 418, 426, 492], "highest_longitudinal_frequency_at_gamma_cm-1": 550, "frequencies_at_zone_boundary_cm-1": {"L": [99, 118, 140, 154, 159, 176, 193, 196, 218, 229, 279, 282, 287, 319, 333, 354, 357, 375, 389, 393, 397, 408, 426, 439, 463, 478, 481], "A": [114, 114, 147, 158, 158, 165, 227, 227, 257, 257, 263, 270, 286, 286, 319, 342, 342, 356, 356, 373, 399, 399, 408, 459, 459, 519, 532], "M": [114, 117, 122, 158, 162, 188, 214, 214, 224, 228, 246, 287, 294, 308, 310, 347, 352, 370, 371, 385, 390, 422, 432, 450, 454, 510, 519]}, "dispersion_cm-1": {"(ζ, 0, 0)": {"ζ = 0": [0, 0, 0, 143, 199, 201, 201, 234, 245, 263, 263, 303, 314, 319, 336, 336, 340, 358, 369, 388, 416, 417, 418, 418, 426, 492, 550], "ζ = 1/4*": [64, 73, 118, 140, 190, 194, 199, 219, 224, 248, 255, 293, 308, 323, 325, 343, 346, 359, 378, 383, 397, 419, 425, 440, 441, 494, 541], "ζ = 1/2": [114, 117, 122, 158, 162, 188, 214, 214, 224, 228, 246, 287, 294, 308, 310, 347, 352, 370, 371, 385, 390, 422, 432, 450, 454, 510, 519]}, "(ζ, ζ, 0)": {"ζ = 0": [0, 0, 0, 143, 199, 201, 201, 234, 245, 263, 263, 303, 314, 319, 336, 336, 340, 358, 369, 388, 416, 417, 418, 418, 426, 492, 550], "ζ = 1/3*": [119, 121, 121, 150, 150, 183, 218, 218, 240, 240, 253, 283, 296, 298, 316, 316, 350, 350, 383, 391, 391, 418, 442, 442, 494, 494, 509], "ζ = 1/2": [114, 117, 122, 158, 162, 188, 214, 214, 224, 228, 246, 287, 294, 308, 310, 347, 352, 370, 371, 385, 390, 422, 432, 450, 454, 510, 519]}, "(0, 0, ζ)": {"ζ = 0": [0, 0, 0, 143, 201, 201, 230, 234, 234, 263, 263, 303, 314, 314, 336, 336, 343, 358, 369, 369, 417, 417, 418, 418, 426, 492, 549], "ζ = 1/4*": [71, 71, 97, 155, 182, 182, 241, 241, 246, 251, 251, 286, 300, 300, 335, 342, 342, 364, 364, 364, 397, 397, 419, 447, 447, 503, 543], "ζ = 1/2": [114, 114, 147, 158, 158, 165, 227, 227, 257, 257, 263, 270, 286, 286, 319, 342, 342, 356, 356, 373, 399, 399, 408, 459, 459, 519, 532]}}, "density_of_states": {"bin_width_cm-1": 40, "percent_of_modes": [0, 1, 6, 7, 9, 12, 7, 9, 12, 13, 10, 6, 6, 1]}, "mean_frequency_cm-1": 302, "mean_frequency_by_element_cm-1": {"Mg": 324, "Ni": 240, "F": 319}, "debye_temperature_of_the_mean_frequency_K": 580, "widest_gap_cm-1": 0, "zero_point_energy_meV_per_atom": 56.2, "vibrational_free_energy_meV_per_atom": {"50 K": 56, "100 K": 55, "200 K": 46, "298 K": 29, "600 K": -61, "1000 K": -238}, "vibrational_entropy_J_per_K_mol_atoms": {"50 K": 0.8, "100 K": 4.1, "200 K": 12.8, "298 K": 20.3, "600 K": 36.0, "1000 K": 48.4}, "isochoric_heat_capacity_J_per_K_mol_atoms": {"50 K": 2.2, "100 K": 8.1, "200 K": 16.9, "298 K": 20.6, "600 K": 23.7, "1000 K": 24.5}, "isochoric_specific_heat_at_298_K_J_per_g_K": 0.726, "mean_on_site_force_constant_N_per_m": {"Mg": 164, "Ni": 250, "F": 129}, "rms_displacement_along_one_axis_at_298_K_Å": {"Mg": 0.076, "Ni": 0.074, "F": 0.09}, "rms_displacement_along_one_axis_at_0_K_Å": {"Mg": 0.05, "Ni": 0.04, "F": 0.058}, "rms_displacement_by_axis_at_298_K_Å": {"Mg": {"c": 0.074, "perpendicular to c": 0.077}, "Ni": {"c": 0.081, "perpendicular to c": 0.07}, "F": {"c": 0.093, "perpendicular to c": 0.088}}}, "ground_state": {"method": "r²SCAN+U", "program": "dft", "energy_above_hull_meV_per_atom": 28, "magnetic_order": "antiferromagnetic", "kind_of_order_is_decided_in_this_method": false}, "notes_on_the_results": {"notes": ["The zone's boundary is listed only where a wave doubles the cell. The softest mode there has 59% of its kinetic energy on Ni and 32% on F. Ni moves furthest.", "The spectrum has no gap wider than 6 cm⁻¹.", "The forces are those of its calculated antiferromagnetic order at 0 K.", "The remaining notes are on the crystal's structure and ground state.", "The magnetic order is undecided, since the lowest states are too close to rank with confidence.", "The gap depends on the order: in r²SCAN+U and on the same k-points, another state, with a net moment of 4.0 μB per formula unit, has a gap that is 0.15 eV narrower."]}, "run_times": {"this_property": ["r²SCAN+U single point (18 atoms, 48 k-points, spin-polarised): 12 s on 4 vCPUs (AMD EPYC).", "r²SCAN+U single point, 28 runs (spin-polarised): from 9 s (18 atoms, 48 k-points) to 23 s (36 atoms, 24 k-points) on 16 vCPUs (AMD EPYC), summing to 7.2 min.", "PBEsol+U single point, 2 runs (18 atoms, spin-polarised): 8 s (48 k-points) and 21 s (320 k-points) on 4 vCPUs (AMD EPYC).", "PBEsol+U relaxation (18 atoms, 48 k-points, spin-polarised, 5 steps): 15 s on 4 vCPUs (AMD EPYC).", "PBEsol+U single point with band energies, 3 runs (18 atoms, 320 k-points, spin-polarised): from 10 s (bands at 25 k-points) to 15 s (bands at 42 k-points) on 16 vCPUs (AMD EPYC), summing to 36 s.", "PBEsol+U DFPT permittivity and Born charges with their ground state (18 atoms, 48 k-points, further k-points of its own for the field's response, spin-polarised): 20 s on 16 vCPUs (AMD EPYC).", "phonopy, phonon spectrum and thermal properties from given force constants (9 atoms): 4 s on 4 vCPUs (AMD EPYC).", "phonopy, phonon density of states from given force constants (9 atoms): 3 s on 4 vCPUs (AMD EPYC).", "phonopy, phonon dispersion from given force constants (9 atoms): 2 s on 4 vCPUs (AMD EPYC).", "Together these used 2.2 vCPU-hours."]}}